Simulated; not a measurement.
{"formula": "LiInMo3O8", "space_group": "P3m1", "property": "doping limits", "method": {"name": "r²SCAN supercells of the charged native defects, at one k-point, corrected for their size, and set against HSE06's band edges", "program": "VASP 6.6.1, with our DFT code for the band edges and the permittivity, and pydefect 0.10.1 for the correction", "known_error": "Where two crystals' limits differed by 0.75 eV or more, the one with the lower value had reached the higher measured carrier density in 26 of 26 p-type pairs, mostly against three oxides, and 36 of 47 n-type ones, and in wide gaps the limits can be too hopeful by 0.7 eV or more."}, "notes": ["A limit is the Fermi level at which the first of these native defects costs nothing, and says nothing of whether a dopant dissolves or is shallow.", "Aligned by the mean electrostatic potential, HSE06's valence-band top lies 0.56 eV below r²SCAN's, and its conduction-band bottom 0.39 eV above r²SCAN's, whose gap is 1.73 eV with the supercell's settings. HSE06 can make a gap this wide too narrow, and both limits too hopeful. In our tests the limits were up to 0.7 eV too hopeful in main-group oxides and nitrides, and the gaps fell shortest in salts, while those of titanates and a tantalate were about right. The chemical potentials are bounded by the crystal's competing phases, calculated in our DFT code with r²SCAN at 0 K, and by O₂ at 1000 K and 1 bar, with free energies from CODATA and the NIST-JANAF tables. Any lower form of its own formula is ignored.", "The remaining notes are on the crystal's structure and ground state.", "The gap in r²SCAN is typically 20 to 30% too narrow, by our tests."], "caution": "Some of these results are doubtful; see the notes after them.", "structure": {"cell": {"a": 5.737, "c": 5.02}, "sites": [["Li", "1a", 0, 0, 0], ["In", "1b", "1/3", "2/3", 0.0331], ["Mo", "3d", 0.813, 0.187, 0.555], ["O", "1a", 0, 0, 0.3604], ["O", "1c", "2/3", "1/3", 0.8352], ["O", "3d", 0.1587, 0.8413, 0.7795], ["O", "3d", 0.5007, 0.4993, 0.3174]], "relaxed_in": "r²SCAN", "starting_structure": "a calculated one from the Materials Project"}, "values": {"host_band_gap_eV": 2.68, "p_type_limit_above_valence_band_eV": 0.41, "n_type_limit_below_conduction_band_eV": 0.09, "growth_for_these_limits": "the best for each doping", "are_only_lower_bounds": true}, "ground_state": {"method": "r²SCAN", "program": "our DFT code", "energy_above_hull_meV_per_atom": 0, "magnetic_order": "none"}, "notes_on_the_results": {"notes": ["The limits are from vacancies of Li, In, Mo and O; interstitial Li, In, Mo and O; the antisites O on Li, O on Mo, O on In, Li on O, Mo on O, Mo on Li, Mo on In, In on O, In on Li, Li on Mo, Li on In and In on Mo. Of the sites of O, only three were calculated. Net charges are in brackets, with any spin. With its electrons paired, each is taken at its usual charges, or, if it has none, at growing charges of both signs, up to one that is too great for it, and beyond 4 only as far as its ions' full charges lead. Unpaired electrons are tried where one of those states has a level for them. A listed state needn't be the defect's stable one anywhere in the gap, and at a high charge may include carriers that the host traps beside it. The supercell has 78 atoms, and its images lie 9.9 Å apart. There, at one mean-value k-point, away from Γ, VASP relaxed 181 defect structures with PBEsol, and then, with r²SCAN, each defect's best at each charge that it held. A relaxation stops, often at its first step in the second functional, once it is predicted to gain under 4 meV more in the first or 8 meV in the second, and that gain is counted. One that runs out of steps may have up to 50 meV left. The size correction (after Kumagai and Oba) uses a static permittivity of 8.5 to 16.1 by axis.", "p-type limit: 0.41 eV, counted from the valence-band top into the gap. With the Fermi level there, Mo on In (2+, spin 1/2) costs nothing. This is in the growth that favours p-type doping most, with chemical potentials, counted from the elements at 0 K, of −2.79 eV for Li, −1.42 eV for In, −2.12 eV for Mo and −2.14 eV for O, in equilibrium with solid In₂O₃ from the Materials Project, solid Li₂MoO₄ from the Materials Project and solid LiInMo₂O₈ from the Materials Project.", "In that growth, with the Fermi level at the valence-band top, the formation energies, in the order in which the donors would pin it, are −0.83 eV for Mo on In (2+, spin 1/2), −0.37 eV for interstitial Li (+), −0.17 eV for Mo on In (+, spin 1), −0.30 eV for interstitial Mo (4+, spin 1), −0.27 eV for Mo on Li (4+, spin 1/2), −0.13 eV for Mo on Li (3+, spin 1), −0.06 eV for In on Li (2+), 0.09 eV for In on O (3+), 0.24 eV for interstitial Mo (3+, spin 3/2), 0.49 eV for interstitial Mo (5+, spin 1/2), 0.81 eV for interstitial In (3+), 0.55 eV for Mo on Li (2+, spin 3/2), 1.47 eV for Li on O (3+), 1.04 eV for the O vacancy (2+), 2.84 eV for In on O (5+), 3.28 eV for Mo on O (5+, spin 1/2), 2.73 eV for In on O (4+, spin 1/2), 4.53 eV for Mo on O (6+), 2.14 eV for Li on O (2+, spin 1/2), 2.16 eV for interstitial In (2+, spin 1/2), 4.49 eV for Mo on O (4+), 3.80 eV for Mo on O (3+, spin 1/2), 2.88 eV for In on O (2+, spin 1/2), 4.10 eV for Mo on O (2+), 2.09 eV for the O vacancy (+, spin 1/2), 2.70 eV for Li on O (+), 7.34 eV for O on In (2+, spin 3/2), 4.15 eV for interstitial In (+), 4.92 eV for O on Li (+, spin 1), 5.35 eV for Mo on O (+, spin 1/2), 5.71 eV for In on O (+) and 9.43 eV for O on In (+). Where a defect costs more at a greater charge, by these energies it never takes that charge with the Fermi level in the gap. Mo on In (2+, spin 1/2) has 6 O at 1.95 to 2.07 Å, where In had 6 O at 2.15 to 2.19 Å.", "n-type limit: 0.09 eV, counted from the conduction-band bottom into the gap. With the Fermi level there, the Li vacancy (−) and Li on In (2−) cost nothing. By HSE06's edges that is too near the edge to tell whether n-type doping is hindered. This is in the growth that favours n-type doping most, with chemical potentials, counted from the elements at 0 K, of −2.04 eV for Li, 0.00 eV for In, −0.30 eV for Mo and −3.09 eV for O, in equilibrium with elemental In and solid MoIn₄ from Alexandria.", "In that growth, with the Fermi level at the conduction-band bottom, the formation energies, in the order in which the acceptors would pin it, are −0.09 eV for the Li vacancy (−), −0.19 eV for Li on In (2−), 1.35 eV for the In vacancy (3−), 1.21 eV for Li on Mo (2−, spin 1/2), 2.03 eV for Li on Mo (3−), 2.07 eV for the Mo vacancy (2−), 1.40 eV for Li on Mo (−), 3.59 eV for interstitial O (2−), 3.88 eV for Mo on O (2−), 9.99 eV for O on In (5−), 2.17 eV for In on Mo (−), 2.38 eV for Li on O (−), 7.17 eV for O on In (3−), 2.81 eV for the Mo vacancy (−, spin 1/2), 7.30 eV for O on Mo (2−), 3.85 eV for Mo on O (−, spin 1/2), 8.12 eV for O on In (2−, spin 1/2), 4.28 eV for interstitial O (−, spin 1/2), 4.91 eV for In on O (−), 5.38 eV for O on Li (−), 8.06 eV for O on Mo (−, spin 1/2) and 10.13 eV for O on In (−, spin 1). Where a defect costs more at a greater charge, by these energies it never takes that charge with the Fermi level in the gap. Around the Li vacancy (−), its 4 nearest O (at first 1.81 to 1.93 Å away) move about 0.05 Å outwards.", "O on Li (3+), O on Li (2+), O on Mo (2+), O on Mo (+) and O on In (3+) are left out, since each doesn't hold that charge here, and takes electrons from the valence band or from distant atoms. The Mo vacancy (4−), the Mo vacancy (3−), O on Li (3−), O on Li (2−), O on Mo (4−), O on Mo (3−), O on In (4−), Li on O (3−), Li on O (2−), Mo on O (4−), Mo on O (3−), In on O (3−), In on O (2−), In on Mo (3−) and In on Mo (2−) are left out, since each doesn't hold that charge here, and gives electrons to the conduction band or to distant atoms. Whether a defect holds a charge was tested only in PBEsol or r²SCAN, so a state that is left out might be held with the Fermi level between r²SCAN's band edge and HSE06's. Both limits lie beyond r²SCAN's own band edges, so such a state could pin the Fermi level sooner. A hole or an electron in a wide orbital that is made of a band's own states is taken to move with that band's edge from r²SCAN to HSE06. The formation energies above include that change, which is 1.12 eV for O on In (+), 1.12 eV for Mo on O (4+), 1.12 eV for Mo on O (6+), 0.78 eV for In on O (+), 0.56 eV for O on In (−, spin 1) and 0.78 eV for Li on Mo (3−).", "A self-trapped hole in the perfect crystal, which isn't counted here, costs nothing with the Fermi level 0.43 eV above the valence-band top, so by this method it pins the Fermi level there first.", "A self-trapped electron in the perfect crystal, which isn't counted here, costs nothing with the Fermi level 0.31 eV below the conduction-band bottom, so by this method it pins the Fermi level there first."]}, "run_times": {"this_property": ["Our DFT code, r²SCAN single point (13 atoms, 80 k-points): 7 s on 4 vCPUs (Intel Xeon).", "Our DFT code, HSE06 single point with band energies (13 atoms, 80 k-points, bands at 2 k-points): 38 s on 16 vCPUs (Intel Xeon).", "Our DFT code, r²SCAN single point with band energies (13 atoms, 150 k-points, bands at 4 k-points): 11 s on 4 vCPUs (Intel Xeon).", "Our DFT code, r²SCAN DFPT Γ-point phonons, permittivity and Born charges with their ground state (13 atoms, 150 k-points, further k-points of its own for the field's response): 49 s on 16 vCPUs (Intel Xeon).", "pydefect, finite-size charge corrections, 242 runs: 1 to 3 s each on 4 vCPUs, summing to 9.0 min.", "Its runs, timed or not, include those on the perfect crystal, and any on an element, but not those behind its hull of competing phases."]}}